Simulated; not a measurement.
{"formula": "Ga2TeSe2", "space_group": "Cc", "property": "effective masses", "method": {"name": "r²SCAN+rVV10 without spin–orbit coupling or phonons, as the bare bands' conductivity masses, averaged over each edge's carriers at 300 K", "program": "The DFT code and BoltzTraP2 26.3.1", "known_error": "In our tests against HSE06 with spin–orbit coupling, r²SCAN's mean masses were 8% off for the electrons of 12 semiconductors and 13% off for the holes of nine, which were mostly too light."}, "notes": ["A carrier's mass is the harmonic mean over directions.", "The distance to the next band is the least at one k-point, among the states within 0.1 eV of the edge.", "Spin–orbit coupling on its heavy atoms can change the masses markedly.", "The remaining notes are on the crystal's structure and ground state.", "The gap in r²SCAN+rVV10 is typically 20 to 30% too narrow, by our tests.", "With spin–orbit coupling a gap in r²SCAN+rVV10 is usually too narrow, so it needn't be nearer the real one than the gap without."], "caution": "The crystal's structure or ground state is in some doubt; see the notes after the results.", "values": {"electron_mass_mₑ": 0.2, "electron_masses_by_direction_mₑ": {"at 7° from the normal to the ab plane": 0.17, "along b": 0.21, "at 7° from a": 0.24}, "electron_density_of_states_mass_mₑ": 0.19, "effective_density_of_conduction_states_at_300_K_per_cm3": 2.1e+18, "conduction_bottom_at": "Γ", "distance_to_the_next_conduction_band_eV": 0.17, "hole_mass_mₑ": 0.81, "hole_masses_by_direction_mₑ": {"at 14° from the normal to the ab plane": 0.4, "at 14° from a": 1.2, "along b": 2.6}, "hole_density_of_states_mass_mₑ": 1.1, "effective_density_of_valence_states_at_300_K_per_cm3": 3e+19, "valence_top_at": "Γ", "distance_to_the_next_valence_band_eV": 0.04}, "structure": {"cell": {"a": 12.105, "b": 6.784, "c": 7.594, "beta": 120.13}, "sites": [["Ga", "4a", 0, 0.0674, 0], ["Ga", "4a", 0.1502, 0.4066, 0.4841], ["Te", "4a", 0.3552, 0.3719, 0.1041], ["Se", "4a", 0.022, 0.4149, 0.1091], ["Se", "4a", 0.1988, 0.0887, 0.6223]], "relaxed_in": "r²SCAN+rVV10", "starting_structure": "a calculated one from the Open Quantum Materials Database"}, "ground_state": {"method": "r²SCAN+rVV10", "program": "dft", "energy_above_hull_meV_per_atom": 29, "magnetic_order": "none"}, "notes_on_the_results": {"notes": ["The remaining notes are on the crystal's structure and ground state.", "The crystal lies 29 meV per atom above another structure of this formula, one from the Materials Project in space group I4_1md."]}, "run_times": {"this_property": ["r²SCAN+rVV10 single point with band energies, 5 runs (10 atoms, 36 k-points): from 13 s (bands at 60 k-points) to 42 s (bands at 320 k-points) on 16 vCPUs (AMD EPYC), summing to 2.2 min.", "r²SCAN+rVV10 single point with band energies (10 atoms, 36 k-points, bands at 36 k-points): 25 s on 4 vCPUs (AMD EPYC).", "BoltzTraP2, band interpolation and Boltzmann transport (10 atoms, 4 bands, 623 irreducible k-points): 29 s on 4 vCPUs (AMD EPYC).", "Together these used 38 vCPU-minutes."]}}